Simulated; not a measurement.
{"material": "P6₃/mmc Nb₂AlC(0001) on P4₂/mnm RuO₂(101)", "family": "joints between two conductors", "design": {"substrate": "RuO2", "film": "Nb2AlC", "fit": 1}, "method": "One abrupt interface between two stoichiometric slabs in vacuum, at 0 K, with the film strained to the substrate. Indices are on the axes of each space group's standard setting. Each crystal was relaxed beforehand in r²SCAN+rVV10 in VASP. The learned potential PET-MAD ranked its faces and endings, and with D3 chose the arrangement, and but for magnetic metals and some other magnets set the film's thinning and inner displacements and each slab's far face, which DFT holds as they are. r²SCAN+rVV10 in our DFT code (PAW, 480 eV, dipole correction) relaxed up to 6 Å on each side of the interface, and the same atoms of each slab alone, for up to three pairs of endings. The values are those of the pair with the highest work of separation less the cost of its two cuts, which is the potential's less what the bare slabs gain in DFT.", "check_against_measurements": {"summary": "The works were compared with published values for 30 pairs. The 6 pairs of solid elements, whose values rest on estimated surface energies, were 0.27 J/m² off (root mean square), but the 24 of a metal on a carbide, nitride or boride, mostly measured as liquid drops and then raised by 28% (the median by which the solid metals' calculated surface energies exceed their liquids' measured surface tensions), were 1.3 J/m² too high on average, and their differences hardly beat predicting none (1.15 against 1.26 J/m²). The work functions of 41 faces, nearly all of elements, were 0.31 eV off, and 0.11 eV too low on average. Works between other compounds, and the distance, are unchecked. About a fifth of the library was added after this comparison: most of its magnets, ordered alloys and semimetals, every crystal of over 24 atoms, and those with Pr, Nd or a noble gas.", "properties": {"work of separation": {"bar": "missed, with an error in a change of 1.18 J/m², against a bar of 0.45 and 1.44 for predicting no change", "least_change_taken_as_resolved": "1.45 J/m²"}, "contact potential": {"bar": "missed, with an error in a change of 0.41 eV, against a bar of 0.30 and 0.82 for predicting no change", "least_change_taken_as_resolved": "0.45 eV"}}}, "warnings": ["Nothing tests how far the two crystals would react in time, or whether this interface could be grown. Other faces, endings or oxygen contents can give very different values."], "substrate": {"formula": "RuO2", "space_group": "P4_2/mnm", "lattice_lengths_A": [4.469, 4.469, 3.11], "face": "(101)", "cells_in_the_ending": 1, "outer_planes_before_relaxing": "O₂, Ru₂ at 0.8 Å, O₂ at 1.6 Å, O₂ at 2.6 Å", "on_the_relaxed_bare_face": "each element's outermost atom lies at a depth of 0.0 Å for O and 0.7 Å for Ru", "bare_work_function_eV": 5.35}, "film": {"formula": "Nb2AlC", "space_group": "P6_3/mmc", "lattice_lengths_A": [3.097, 3.097, 13.922], "face": "(0001)", "cells_in_the_ending": 1, "outer_planes_before_relaxing": "Nb, C at 1.3 Å, Nb at 2.5 Å", "on_the_relaxed_bare_face": "each element's outermost atom lies at a depth of 0.0 Å for Nb, 1.2 Å for C and 4.8 Å for Al", "note": "The lattice lengths are the unstrained crystal's, and the bare levels the strained film's.", "bare_work_function_eV": 4.86}, "fit": "6 cells of Nb₂AlC(0001) on 2 of RuO₂(101), with [1-100] along [10-1], in 48.7 Å² and 108 atoms; the film is strained by +1.5% and −3.8% in the plane and +1.1% along its normal", "values": {"work_of_separation_J_per_m2": 5.23, "shortest_distance_across_A": 2.0, "contact_potential_eV": -0.49}, "standard_errors": {}, "definitions": {"work_of_separation_J_per_m2": "The energy to part the interface into two relaxed slabs, with the film still strained.", "shortest_distance_across_A": "The shortest distance between an atom of the substrate and one of the film.", "contact_potential_eV": "The film's work function less the substrate's, on the bare faces that join."}, "search": ["the learned potential PET-MAD, with D3's dispersion, relaxed 32 placings of 2 pairs of endings, and has a work of separation of 5.43 J/m² for this one", "RuO₂ ends, before relaxing and in one cell of its face, in O₂, Ru₂ at 0.8 Å, O₂ at 1.6 Å, O₂ at 2.6 Å", "Nb₂AlC ends, before relaxing and in one cell of its face, in Nb, C at 1.3 Å, Nb at 2.5 Å"], "other_endings": ["in the same DFT with Nb₂AlC ending in Al, Nb at 2.2 Å, which ranks 1.27 J/m² behind: contact potential −1.08 eV and work of separation 3.98 J/m², with a bare work function of 4.27 eV for Nb₂AlC and Al–O nearest across (its joined cell's furthest atom, of Al, moved 0.73 Å)"], "bonding": "shortest distance across 2.00 Å (Nb–O, the film's atom first); contacts within 1.17 times their covalent radii and 0.7 Å of both atoms' shortest: Nb–O 20.6 per nm² at 2.00–2.27 Å, Nb–Ru 12.3 per nm² at 2.52–2.77 Å", "structure": {"cell_A": [[0.0, 5.444, 0.0], [-8.937, 0.0, 0.0], [0.0, 0.0, 38.4]], "symbols": "O O Ru Ru O O O O Ru Ru O O O O Ru Ru O O O O Ru Ru O O O O Ru Ru O O O O Ru Ru O O O O Ru Ru O O O O Ru Ru O O O O Ru Ru O O O O Ru Ru O O Al Nb C Nb Al Nb C Nb Al Nb C Nb Al Nb C Nb Al Nb C Nb Al Nb C Nb Al Nb C Nb Al Nb C Nb Al Nb C Nb Al Nb C Nb Al Nb C Nb Al Nb C Nb", "substrate_atoms": 60, "positions_from_the_learned_potential_A": [[-3.17, 0.45, 6.72], [-3.53, 3.17, 6.72], [-4.35, 1.68, 7.46], [-2.35, 4.4, 7.45], [-1.33, 2.77, 8.21], [-0.9, 0.05, 8.2], [-3.1, 4.21, 9.21], [-3.6, 1.49, 9.21], [-4.49, 5.33, 9.97], [-2.21, 2.61, 9.97], [-1.37, 1.01, 10.76], [-0.86, 3.73, 10.76], [-3.1, 2.43, 11.75], [-3.6, 5.16, 11.75], [-4.47, 3.55, 12.52], [-2.23, 0.83, 12.52], [-1.38, 4.67, 13.3], [-0.85, 1.95, 13.3], [-3.08, 0.68, 14.3], [-3.62, 3.41, 14.3], [-4.48, 1.8, 15.08], [-2.23, 4.52, 15.08], [-1.4, 2.89, 15.8], [-0.85, 0.17, 15.81], [-3.01, 4.48, 16.89], [-3.69, 1.76, 16.88], [-4.38, 0.15, 17.68], [-2.32, 2.87, 17.68], [-1.35, 1.15, 18.58], [-0.56, 3.59, 18.33], [-7.64, 0.45, 6.72], [-8.0, 3.17, 6.72], [-8.82, 1.68, 7.46], [-6.81, 4.4, 7.45], [-5.8, 2.77, 8.21], [-5.37, 0.05, 8.2], [-7.57, 4.21, 9.21], [-8.07, 1.49, 9.21], [-0.02, 5.33, 9.97], [-6.68, 2.61, 9.97], [-5.84, 1.01, 10.76], [-5.33, 3.73, 10.76], [-7.57, 2.43, 11.75], [-8.07, 5.16, 11.75], [0.0, 3.55, 12.52], [-6.7, 0.83, 12.52], [-5.85, 4.67, 13.3], [-5.32, 1.95, 13.3], [-7.55, 0.68, 14.3], [-8.08, 3.4, 14.3], [-0.03, 1.8, 15.08], [-6.67, 4.52, 15.08], [-5.85, 2.89, 15.81], [-5.3, 0.17, 15.8], [-7.48, 4.35, 16.87], [-8.15, 1.63, 16.87], [-8.87, 5.42, 17.65], [-6.76, 2.7, 17.65], [-6.14, 0.86, 18.33], [-5.34, 3.87, 18.58], [-4.09, 1.04, 31.68], [-5.59, 1.96, 29.44], [-4.1, 2.88, 28.19], [-4.1, 1.08, 26.92], [-5.59, 2.0, 24.67], [-4.11, 1.04, 22.47], [-4.11, 2.83, 21.28], [-5.57, 1.97, 19.9], [-7.07, 1.04, 31.68], [-8.57, 1.96, 29.44], [-7.08, 2.88, 28.19], [-7.08, 1.08, 26.92], [-8.56, 2.0, 24.67], [-7.08, 1.09, 22.36], [-7.08, 2.92, 21.09], [-8.58, 2.04, 19.71], [-5.58, 3.76, 31.68], [-7.08, 4.69, 29.44], [-5.59, 0.16, 28.19], [-5.59, 3.8, 26.92], [-7.07, 4.72, 24.67], [-5.61, 3.8, 22.43], [-5.59, 0.14, 21.12], [-7.05, 4.76, 19.71], [-1.12, 1.04, 31.68], [-2.61, 1.96, 29.44], [-1.12, 2.88, 28.19], [-1.12, 1.08, 26.92], [-2.61, 2.0, 24.67], [-1.09, 1.08, 22.43], [-1.11, 2.86, 21.12], [-2.65, 1.87, 20.02], [-8.56, 3.76, 31.68], [-1.12, 4.69, 29.44], [-8.57, 0.16, 28.19], [-8.56, 3.8, 26.92], [-1.12, 4.72, 24.67], [-8.55, 3.82, 22.36], [-8.55, 0.2, 21.09], [-1.12, 4.7, 19.9], [-2.6, 3.76, 31.68], [-4.1, 4.69, 29.44], [-2.61, 0.16, 28.19], [-2.61, 3.8, 26.92], [-4.1, 4.72, 24.67], [-2.58, 3.76, 22.47], [-2.59, 0.11, 21.28], [-4.04, 4.59, 20.02]], "relaxed_positions_A": [[-3.17, 0.45, 6.72], [-3.53, 3.17, 6.72], [-4.35, 1.68, 7.46], [-2.35, 4.4, 7.45], [-1.33, 2.77, 8.21], [-0.9, 0.05, 8.2], [-3.1, 4.21, 9.21], [-3.6, 1.49, 9.21], [-4.49, 5.33, 9.97], [-2.21, 2.61, 9.97], [-1.37, 1.01, 10.76], [-0.86, 3.73, 10.76], [-3.1, 2.43, 11.75], [-3.6, 5.16, 11.75], [-4.47, 3.55, 12.52], [-2.23, 0.83, 12.52], [-1.38, 4.66, 13.3], [-0.86, 1.94, 13.3], [-3.09, 0.68, 14.3], [-3.61, 3.4, 14.3], [-4.47, 1.79, 15.08], [-2.23, 4.51, 15.08], [-1.39, 2.88, 15.81], [-0.86, 0.16, 15.81], [-3.03, 4.49, 16.9], [-3.68, 1.77, 16.9], [-4.36, 0.18, 17.71], [-2.34, 2.9, 17.71], [-1.31, 1.16, 18.64], [-0.57, 3.6, 18.35], [-7.64, 0.45, 6.72], [-8.0, 3.17, 6.72], [-8.82, 1.68, 7.46], [-6.81, 4.4, 7.45], [-5.8, 2.77, 8.21], [-5.37, 0.05, 8.2], [-7.57, 4.21, 9.21], [-8.07, 1.49, 9.21], [-0.02, 5.33, 9.97], [-6.68, 2.61, 9.97], [-5.84, 1.01, 10.76], [-5.33, 3.73, 10.76], [-7.57, 2.43, 11.75], [-8.07, 5.16, 11.75], [0.0, 3.55, 12.52], [-6.7, 0.83, 12.52], [-5.84, 4.67, 13.3], [-5.33, 1.94, 13.3], [-7.57, 0.67, 14.3], [-8.07, 3.39, 14.3], [-0.02, 1.78, 15.08], [-6.68, 4.5, 15.08], [-5.85, 2.88, 15.8], [-5.31, 0.16, 15.81], [-7.5, 4.35, 16.85], [-8.14, 1.63, 16.85], [-8.81, 5.44, 17.7], [-6.82, 2.72, 17.7], [-6.13, 0.87, 18.35], [-5.39, 3.89, 18.64], [-4.09, 1.1, 31.73], [-5.59, 2.03, 29.49], [-4.1, 2.94, 28.24], [-4.1, 1.14, 26.97], [-5.58, 2.06, 24.72], [-4.11, 1.09, 22.49], [-4.12, 2.88, 21.28], [-5.62, 2.02, 19.91], [-7.07, 1.1, 31.73], [-8.57, 2.03, 29.49], [-7.08, 2.94, 28.24], [-7.07, 1.14, 26.97], [-8.56, 2.06, 24.72], [-7.08, 1.12, 22.41], [-7.07, 2.95, 21.14], [-8.58, 2.05, 19.73], [-5.58, 3.82, 31.73], [-7.08, 4.75, 29.49], [-5.59, 0.22, 28.24], [-5.59, 3.86, 26.97], [-7.07, 4.78, 24.72], [-5.61, 3.84, 22.45], [-5.59, 0.18, 21.15], [-7.06, 4.78, 19.73], [-1.11, 1.1, 31.73], [-2.61, 2.03, 29.49], [-1.12, 2.94, 28.24], [-1.12, 1.14, 26.97], [-2.61, 2.06, 24.72], [-1.09, 1.12, 22.45], [-1.11, 2.9, 21.15], [-2.65, 1.92, 20.02], [-8.56, 3.82, 31.73], [-1.12, 4.75, 29.49], [-8.57, 0.22, 28.24], [-8.56, 3.86, 26.97], [-1.12, 4.78, 24.72], [-8.56, 3.84, 22.41], [-8.57, 0.23, 21.14], [-1.08, 4.74, 19.91], [-2.6, 3.82, 31.73], [-4.1, 4.75, 29.49], [-2.61, 0.22, 28.24], [-2.61, 3.86, 26.97], [-4.1, 4.78, 24.72], [-2.6, 3.82, 22.49], [-2.58, 0.16, 21.28], [-4.05, 4.65, 20.02]], "largest_force_eV_per_A": 0.039}, "run_times": ["structure search with the learned potential PET-MAD and D3 (108 atoms): 333 s on 16 vCPUs (AMD EPYC).", "r²SCAN+rVV10 relaxation of a slab in our DFT code, 5 runs (48 to 108 atoms): 37 to 420 s each on 16 vCPUs (Intel Xeon).", "r²SCAN+rVV10 single point of a slab in our DFT code, 5 runs (48 to 108 atoms): 32 to 203 s each on 16 vCPUs (AMD EPYC, Intel Xeon)."]}